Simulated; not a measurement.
{"formula": "C28H24N8O10Zn", "space_group": "P-1", "property": "electric field gradients and quadrupole couplings", "method": {"name": "r²SCAN+rVV10", "program": "dft", "known_error": "In our tests on 74 crystals, 83 quadrupole couplings of various elements lay typically 10% from the measured ones, and within 25% four times in five, though small ones can be far off."}, "notes": ["The gradients are for atoms at rest. Vzz is the tensor's principal value of largest size. A coupling is the size of eQVzz/h, for the isotope's tabulated quadrupole moment Q (Stone, IAEA, INDC(NDS)-0833, 2021). A site's number counts its element's sites in the structure's order.", "Our tests had no ²H, and no ¹⁴N in a molecule. Where water or a CH₃, NH₃ or NH₄ group turns, a measured coupling is an average, and can be far smaller.", "The remaining notes are on the crystal's structure and ground state.", "In a crystal of molecules, the gap in r²SCAN+rVV10 was typically 35 to 45% narrower than by G₀W₀ in our tests."], "caution": "Some of these results are doubtful; see the notes after them.", "structure": {"cell": {"a": 8.053, "b": 9.716, "c": 10.215, "alpha": 63.43, "beta": 65.44, "gamma": 83.8}, "sites": [["Zn", "1a", 0, 0, 0], ["C", "2i", 0.0244, 0.3099, 0.4852], ["C", "2i", 0.0381, 0.5476, 0.5225], ["C", "2i", 0.056, 0.7771, 0.5528], ["C", "2i", 0.1004, 0.6468, 0.0173], ["C", "2i", 0.1755, 0.4972, 0.5777], ["C", "2i", 0.1999, 0.7296, 0.6015], ["C", "2i", 0.222, 0.5501, 0.0663], ["C", "2i", 0.2245, 0.7557, 0.102], ["C", "2i", 0.2319, 0.0855, 0.1595], ["C", "2i", 0.2568, 0.5813, 0.6198], ["C", "2i", 0.2601, 0.8728, 0.1386], ["C", "2i", 0.2749, 0.8497, 0.6236], ["C", "2i", 0.3677, 0.0153, 0.2074], ["C", "2i", 0.3927, 0.4953, 0.6877], ["O", "2i", 0.1995, 0.9694, 0.6092], ["O", "2i", 0.2424, 0.0883, 0.7831], ["O", "2i", 0.3945, 0.3538, 0.7256], ["O", "2i", 0.4202, 0.8285, 0.6539], ["O", "2i", 0.4996, 0.5655, 0.7063], ["N", "2i", 0.1027, 0.7747, 0.04], ["N", "2i", 0.1659, -0.0038, 0.1165], ["N", "2i", 0.3003, 0.6211, 0.1194], ["N", "2i", 0.3839, 0.8808, 0.1924], ["H", "2i", 0.0141, 0.6327, 0.9661], ["H", "2i", 0.0081, 0.888, 0.5423], ["H", "2i", 0.1344, 0.2633, 0.5219], ["H", "2i", 0.1756, 0.1917, 0.1574], ["H", "2i", 0.2245, 0.3865, 0.5894], ["H", "2i", 0.2417, 0.0627, 0.7001], ["H", "2i", 0.2615, 0.4406, 0.0666], ["H", "2i", 0.2824, 0.1967, 0.7402], ["H", "2i", 0.384, 0.569, 0.1785], ["H", "2i", 0.4521, 0.0481, 0.2496], ["H", "2i", 0.4699, 0.7971, 0.2206], ["H", "2i", 0.461, 0.7179, 0.6732]], "relaxed_in": "r²SCAN+rVV10", "starting_structure": "a measured one from the Crystallography Open Database"}, "values": {"sites": {"Zn": {"Vzz_1e21_V_per_m2": -2.98, "asymmetry": 0.41, "isotope": "67Zn", "quadrupole_coupling_size_MHz": 8.78, "highest_NQR_line_MHz": 2.55}, "C1": {"Vzz_1e21_V_per_m2": 3.24, "asymmetry": 0.11}, "C2": {"Vzz_1e21_V_per_m2": 2.95, "asymmetry": 0.39}, "C3": {"Vzz_1e21_V_per_m2": 3.64, "asymmetry": 0.22}, "C4": {"Vzz_1e21_V_per_m2": -1.72, "asymmetry": 0.08}, "C5": {"Vzz_1e21_V_per_m2": 3.25, "asymmetry": 0.12}, "C6": {"Vzz_1e21_V_per_m2": 2.1, "asymmetry": 0.67}, "C7": {"Vzz_1e21_V_per_m2": -2.17, "asymmetry": 0.57}, "C8": {"Vzz_1e21_V_per_m2": -1.26, "asymmetry": 0.51}, "C9": {"Vzz_1e21_V_per_m2": -1.82, "asymmetry": 0.08}, "C10": {"Vzz_1e21_V_per_m2": 2.28, "asymmetry": 0.52}, "C11": {"Vzz_1e21_V_per_m2": -1.03, "asymmetry": 0.57}, "C12": {"Vzz_1e21_V_per_m2": 3.43, "asymmetry": 0.62}, "C13": {"Vzz_1e21_V_per_m2": -2.71, "asymmetry": 0.26}, "C14": {"Vzz_1e21_V_per_m2": 3.6, "asymmetry": 0.29}, "O1": {"Vzz_1e21_V_per_m2": -13.9, "asymmetry": 0.26, "isotope": "17O", "quadrupole_coupling_size_MHz": 8.63, "highest_NQR_line_MHz": 2.56}, "O2": {"Vzz_1e21_V_per_m2": -12.9, "asymmetry": 0.82, "isotope": "17O", "quadrupole_coupling_size_MHz": 7.98, "highest_NQR_line_MHz": 2.18}, "O3": {"Vzz_1e21_V_per_m2": -13.0, "asymmetry": 0.55, "isotope": "17O", "quadrupole_coupling_size_MHz": 8.03, "highest_NQR_line_MHz": 2.29}, "O4": {"Vzz_1e21_V_per_m2": 11.6, "asymmetry": 0.1, "isotope": "17O", "quadrupole_coupling_size_MHz": 7.19, "highest_NQR_line_MHz": 2.15}, "O5": {"Vzz_1e21_V_per_m2": -10.1, "asymmetry": 0.98, "isotope": "17O", "quadrupole_coupling_size_MHz": 6.24, "highest_NQR_line_MHz": 1.66}, "N1": {"Vzz_1e21_V_per_m2": -5.71, "asymmetry": 0.45, "Vzz_axis": "at 53° to its shortest bond (to C)", "isotope": "14N", "quadrupole_coupling_size_MHz": 2.82, "highest_NQR_line_MHz": 2.43}, "N2": {"Vzz_1e21_V_per_m2": -5.48, "asymmetry": 0.47, "Vzz_axis": "at 53° to its shortest bond (to C)", "isotope": "14N", "quadrupole_coupling_size_MHz": 2.71, "highest_NQR_line_MHz": 2.35}, "N3": {"Vzz_1e21_V_per_m2": -4.26, "asymmetry": 0.62, "Vzz_axis": "at 88° to the line to its nearest atom, an H", "isotope": "14N", "quadrupole_coupling_size_MHz": 2.1, "highest_NQR_line_MHz": 1.91}, "N4": {"Vzz_1e21_V_per_m2": -4.04, "asymmetry": 0.67, "Vzz_axis": "at 90° to the line to its nearest atom, an H", "isotope": "14N", "quadrupole_coupling_size_MHz": 1.99, "highest_NQR_line_MHz": 1.83}, "H1": {"Vzz_1e21_V_per_m2": 3.02, "asymmetry": 0.09, "isotope": "2H", "quadrupole_coupling_size_MHz": 0.208, "highest_NQR_line_MHz": 0.161}, "H2": {"Vzz_1e21_V_per_m2": 2.91, "asymmetry": 0.02, "isotope": "2H", "quadrupole_coupling_size_MHz": 0.201, "highest_NQR_line_MHz": 0.152}, "H3": {"Vzz_1e21_V_per_m2": 2.91, "asymmetry": 0.06, "isotope": "2H", "quadrupole_coupling_size_MHz": 0.201, "highest_NQR_line_MHz": 0.154}, "H4": {"Vzz_1e21_V_per_m2": 3.06, "asymmetry": 0.09, "isotope": "2H", "quadrupole_coupling_size_MHz": 0.212, "highest_NQR_line_MHz": 0.163}, "H5": {"Vzz_1e21_V_per_m2": 2.99, "asymmetry": 0.07, "isotope": "2H", "quadrupole_coupling_size_MHz": 0.207, "highest_NQR_line_MHz": 0.158}, "H6": {"Vzz_1e21_V_per_m2": 3.13, "asymmetry": 0.13, "isotope": "2H", "quadrupole_coupling_size_MHz": 0.216, "highest_NQR_line_MHz": 0.169}, "H7": {"Vzz_1e21_V_per_m2": 3.02, "asymmetry": 0.1, "isotope": "2H", "quadrupole_coupling_size_MHz": 0.209, "highest_NQR_line_MHz": 0.162}, "H8": {"Vzz_1e21_V_per_m2": 3.65, "asymmetry": 0.1, "isotope": "2H", "quadrupole_coupling_size_MHz": 0.252, "highest_NQR_line_MHz": 0.195}, "H9": {"Vzz_1e21_V_per_m2": 2.65, "asymmetry": 0.17, "isotope": "2H", "quadrupole_coupling_size_MHz": 0.183, "highest_NQR_line_MHz": 0.145}, "H10": {"Vzz_1e21_V_per_m2": 2.83, "asymmetry": 0.09, "isotope": "2H", "quadrupole_coupling_size_MHz": 0.196, "highest_NQR_line_MHz": 0.151}, "H11": {"Vzz_1e21_V_per_m2": 2.75, "asymmetry": 0.17, "isotope": "2H", "quadrupole_coupling_size_MHz": 0.19, "highest_NQR_line_MHz": 0.151}, "H12": {"Vzz_1e21_V_per_m2": 1.49, "asymmetry": 0.31, "isotope": "2H", "quadrupole_coupling_size_MHz": 0.103, "highest_NQR_line_MHz": 0.085}}}, "ground_state": {"method": "r²SCAN+rVV10", "program": "dft", "energy_above_hull_meV_per_atom": 178, "magnetic_order": "none"}, "notes_on_the_results": {"notes": ["By Löwdin's projections, N1's p orbital along the axis of Vzz holds 1.56 electrons, and the two across it 1.22 each on average; N2's p orbital along the axis of Vzz holds 1.56 electrons, and the two across it 1.22 each on average; N3's p orbital along the axis of Vzz holds 1.49 electrons, and the two across it 1.25 each on average. These counts move charge from anions to cations, so they compare only between sites with like neighbours, and to about 0.03 electron. In our tests such counts followed large changes of a gradient, but not always those of about 10%.", "Where the asymmetry is near 1, Vzz's sign and axis say little.", "The remaining notes are on the crystal's structure and ground state.", "Its volume ends 8% smaller than in the measured structure from which it began. The calculation leaves out thermal and zero-point expansion."]}, "run_times": {"this_property": ["r²SCAN+rVV10 single point with electric field gradients (71 atoms, 80 k-points): 50 s on 16 vCPUs (Intel Xeon).", "r²SCAN+rVV10 single point (71 atoms, 80 k-points): 2.0 min on 16 vCPUs (Intel Xeon).", "Together these used 46 vCPU-minutes."]}}